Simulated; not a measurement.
{"formula": "TiH2I3", "space_group": "P6_3/mmc", "property": "band gap", "method": {"name": "HSE06, without phonons or spin–orbit coupling, but for the values that name the coupling", "program": "dft", "known_error": "In our tests on 44 magnetic insulators of 3d metals, HSE06 missed the measured gap, mostly an edge of absorption, by 0.7 eV on average, and was usually too wide."}, "notes": ["Whether the gap is direct is judged in the zone of the magnetic cell, which is twice as large as the crystal's primitive cell and folds its bands.", "HSE06 can hold up moments and open a false gap in a compound that is really a metal, as many with one d electron or a mixed valence are.", "That is with the moments along c, and is only an estimate, since a magnet's band edges may be other states in the two methods.", "The remaining notes are on the crystal's structure and ground state.", "r²SCAN+U+rVV10 can choose the wrong magnetic order, or give one to a crystal that really has none.", "A U can give moments to a compound with one d electron that really has none, as it does the metal SrVO₃, and VO₂, whose ions really pair."], "caution": "The crystal's structure or ground state is in some doubt; see the notes after the results.", "values": {"band_gap_eV": 2.17, "gap_type": "direct", "least_direct_gap_eV": 2.17, "band_gap_with_spin_orbit_eV": 2.1, "sizes_of_the_largest_moments_within_atomic_spheres_μB": {"Ti": 0.86}}, "structure": {"cell": {"a": 8.06, "c": 6.636}, "sites": [["Ti", "2a", 0, 0, 0], ["H", "4f", "1/3", "2/3", 0.1938], ["I", "6h", 0.8372, 0.6744, 0.25]], "relaxed_in": "r²SCAN+U+rVV10 (U = 1.4 eV on Ti)", "starting_structure": "a calculated one from the Alexandria database"}, "ground_state": {"method": "r²SCAN+U+rVV10", "program": "dft", "energy_above_hull_meV_per_atom": 32, "band_gap_eV": 1.4, "band_gap_with_spin_orbit_eV": 1.33, "magnetic_order": "antiferromagnetic", "kind_of_order_is_decided_in_this_method": false}, "notes_on_the_results": {"notes": ["The gap with spin–orbit coupling is HSE06's, less the 0.07 eV that the coupling takes from the gap in r²SCAN+U+rVV10 on this structure.", "The remaining notes are on the crystal's structure and ground state.", "The magnetic order is undecided, since the states that were compared may fill their orbitals differently."]}, "run_times": {"this_property": ["HSE06 single point with band energies (24 atoms, 18 k-points, bands at 6 k-points, spin-polarised): 2.4 min on 32 vCPUs (Intel Xeon)."]}}